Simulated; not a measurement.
{"title": "First ligand exchange, on hydroxylated monoclinic HfO₂(001), with 7.6 bridging OH per nm²: AlMe₃ monomer binds at O–H and loses Me as CH₄", "sort": "first ligand exchange", "process": "Steps of this sort occur in a precursor's half-cycle of atomic layer deposition. These molecules and this surface are one of many combinations that were calculated for comparison, and need not be a working process.", "equation": "O–H* + AlMe₃ → O–AlMe₂* + CH₄", "notation": "A star marks what is bound to the surface. Me is methyl. AlMe₃ arrives as a monomer. Such compounds can form dimers or chains, and the energies leave out what it takes to part those.", "surface": "hydroxylated monoclinic HfO₂(001), with 7.6 bridging OH per nm²", "molecules": ["AlMe₃, trimethylaluminium (TMA)", "CH₄, methane"], "series": [{"series": "on several surfaces: AlMe₃ monomer binds at X–H and loses Me as CH₄", "what_changes": "the surface", "here": "hydroxylated monoclinic HfO₂(001), with 7.6 bridging OH per nm²"}, {"series": "on hydroxylated monoclinic HfO₂(001), with 7.6 bridging OH per nm²: MMe₃ binds at O–H and loses Me as CH₄", "what_changes": "the central atom M", "here": "Al (monomer)"}, {"series": "on hydroxylated monoclinic HfO₂(001), with 7.6 bridging OH per nm²: AlL₃ binds at O–H and loses L as HL", "what_changes": "the ligand L", "here": "Me (monomer)"}, {"series": "on hydroxylated monoclinic HfO₂(001), with 7.6 bridging OH per nm²: a precursor of Al binds at O–H and loses Me as CH₄", "what_changes": "the rest of the precursor", "here": "AlMe₃ monomer"}, {"series": "on hydroxylated monoclinic HfO₂(001), with 7.6 bridging OH per nm²: AlMe₃ monomer loses one Me after another, the first as it arrives from the gas", "what_changes": "the number of ligands already lost", "here": 0}], "method": {"slab": "The slab was cut from the bulk crystal, with 4 trilayers, of which the lowest is held. Water was split on it, at places that were sought with the learned potential PET-MAD and ranked in r²SCAN+rVV10. Its back has the same ending, which is held too. The cell has r²SCAN+rVV10's own lattice constants. For this record DFT relaxed all but the 36 held atoms of the slab's 120 (Hf₃₂H₁₆O₇₂), in a periodic cell of 10.18 by 10.37 Å at 90° (1.06 nm²) that is 27.5 Å high. Any DFT that went into making the slab beforehand, as for its lattice constants, was done in our DFT code, another plane-wave PAW code.", "dft": "Plane-wave PAW DFT in VASP 6.6.1, with a cutoff of 500 eV, the Γ point alone, Gaussian smearing of 0.01 eV and a dipole correction. Each gas is one molecule in a box, at the same cutoff. The PAW datasets are VASP's Al, C_GW_new, H_GW, Hf_sv_GW and O_GW_new, whose projectors are applied in real space on slabs. Structures were converged on r²SCAN+rVV10's own forces, to 0.03 eV/Å unless a doubt says otherwise, by our optimiser, in which a learned potential only chooses the next point. Each energy is then a single point from a fresh start, with its total moment held at a whole number. Where a closed shell on a slab had orbitals that polarise easily, or a narrow gap, a start with opposed moments was tried too, and a triplet if that won, if the gap was narrow or, in r²SCAN+rVV10, if one atom had filled and empty levels close together. A molecule with a small gap was tried at other total moments. Other methods began from r²SCAN+rVV10's moments, and on a slab kept an open shell's total. The lowest state is given, and that search can miss a lower one. The values in HSE06-D3(BJ), rev-vdW-DF2 and RPBE are such single points on r²SCAN+rVV10's structures, and not those methods' own minima or saddles. RPBE has no dispersion term, so can put a state that dispersion binds, as it does a large adsorbed molecule, far too high. Short launches in RPBE start each run, seed its spins, and print the charges of r²SCAN+rVV10's orbitals, which they then hold still. Their energies and forces, of which VASP can warn, aren't used.", "search": "Paths were searched with the potential PET-MAD (PET-MAD-S 1.6, learned from r²SCAN without spin), with D3(BJ) added. From 28 choices of reacting atoms it relaxed 224 poses with the bonds half made, tried to climb from 32 of them to saddles, and drove the bonds from 20 other starts, and found 51 paths, repeats included. The choices were of these sorts: at an OH bonded to two Hf, with that group's own hydrogen; at an OH bonded to two Hf, with the proton of a neighbour, an OH bonded to two Hf; at an O atom bonded to two Hf, with the proton of a neighbour, an OH bonded to two Hf; at an OH bonded to two Hf, with that group's own hydrogen, from a start that also touches an OH bonded to two Hf; at an OH bonded to two Hf, with that group's own hydrogen, from a start that also touches an O atom bonded to two Hf. A second learned potential made 190 further searches for saddles and relaxed 200 poses of the adsorbed gas. 8 of the lowest paths were then tried in DFT. The record gives one that runs downhill from the gas if there is one, and otherwise the lowest, preferring those without side reactions. Each saddle has a negative curvature in DFT, and was followed down on both sides. A lower path, or another reaction altogether, may exist. Any barrier between the gas and the path's start wasn't searched for in DFT.", "zero_point_terms": "They are harmonic, from the vibrations of 19 atoms at and around the reacting bonds, with all the others held. Each is for r²SCAN+rVV10's own states, and needn't suit a method whose value is between others. DFT's are from central differences of 0.03 Å, which soften the turning of an X–H, so that a free H₂'s or HF's reads up to about 200i cm⁻¹. "}, "known_errors": ["This sort of step missed our check against measurements. Against 4 measured apparent activation energies, of silanes with silica's OH and of water with Al–CH₃, with zero-point terms added, r²SCAN+rVV10 was off by 0.27 eV on average (31% of their mean size), and too low in 2. On the same structures the error was 0.26 eV (30%) in HSE06-D3(BJ), 0.28 eV (33%) in rev-vdW-DF2, 0.48 eV (56%) in RPBE. Of 5 differences over 0.3 eV between those cases, r²SCAN+rVV10 had the right sign in 3, and was off by 0.45 eV (55%) on average. One reference was measured in supercritical CO₂, and one is our slope through two measured rates. No barrier of a metal precursor, or on a nitride, was checked. As a rough test of energies, one molecule's ligand exchanges in r²SCAN+rVV10 released this share of a whole cycle's measured heat, which includes the film's condensation: 72% for Al₂O₃. These checks, and any counts of repeated searches, are from calculations in our DFT code, another code. On our DFT code's structures for 81 cases, VASP's barriers and energies differed from that code's by a mean 0.016 eV in r²SCAN+rVV10 (1.4% of their mean size), by 0.009 eV or less in HSE06-D3(BJ) and RPBE (under 1%), and by 0.031 eV in rev-vdW-DF2 (3%). In the 38 quickest of 64 cases that were repeated whole, r²SCAN+rVV10's values differed by a median 0.013 eV (1%). But three of those searches ended with another path or site, and had values up to fourfold, or 1.5 eV, apart.", "In 97 random steps of this kind, searched with one potential, a second search with twice the tries found a path more than 0.1 eV lower, or one with no barrier, in 16, where barriers averaged 0.9 eV. Three slower ones hadn't ended, and neither search can find a mechanism that wasn't among its routes.", "In our DFT code, a finer k-mesh moved barriers and reaction energies by under 0.01 eV on average (under 1%), and by 0.17 eV at most.", "Energies are electronic ones, extrapolated to no smearing, with no zero-point, thermal or entropy terms and no spin–orbit coupling. They hold for this slab and coverage, and the slab's size wasn't varied for this case."], "reacting_bonds": {"site_and_mechanism": "at an OH bonded to two Hf, with that group's own hydrogen, from a start that also touches an O atom bonded to two Hf", "bonds_to_form": ["H119–C126", "Al121–O116"], "bonds_to_break": ["O116–H119", "Al121–C126"], "pairs_that_the_search_drew_together": ["Al121–O108"]}, "outcome": "Two saddles were found on the path.", "values": [{"quantity": "barrier", "definition": "The energy of saddle 1 less that of the path's start. It's the path's largest rise from a minimum to a later saddle.", "eV": {"r²SCAN+rVV10": 0.5, "HSE06-D3(BJ)": 0.54, "rev-vdW-DF2": 0.41, "RPBE": 0.29}, "agreement": "The slab's 3 methods with dispersion span 0.13 eV, or 26% of r²SCAN+rVV10's value.", "zero_point_term_to_add_eV": {"r²SCAN+rVV10": -0.12}}, {"quantity": "saddle's energy from the gas", "definition": "The energy of saddle 1 less that of the reactants apart. It's negative where the saddle lies below the gas's level.", "eV": {"r²SCAN+rVV10": -1.36, "HSE06-D3(BJ)": -1.36, "rev-vdW-DF2": -1.13, "RPBE": 0.04}, "agreement": "The slab's 3 methods with dispersion agree on the sign, and span 0.23 eV, or 17% of r²SCAN+rVV10's value. RPBE, without dispersion, has the opposite sign to r²SCAN+rVV10.", "zero_point_term_to_add_eV": {"r²SCAN+rVV10": -0.02}}, {"quantity": "reverse barrier", "definition": "The energy of saddle 1 less that of the path's end. It's the largest such rise on the way back from the path's end.", "eV": {"r²SCAN+rVV10": 1.31, "HSE06-D3(BJ)": 1.36, "rev-vdW-DF2": 1.36, "RPBE": 1.75}, "agreement": "The slab's 3 methods with dispersion span 0.05 eV, or 4% of r²SCAN+rVV10's value.", "zero_point_term_to_add_eV": {"r²SCAN+rVV10": -0.11}}, {"quantity": "adsorption energy", "definition": "The energy of the path's start less that of the reactants apart. It's negative where the gas binds, before it reacts. Only places near the reacting sites were searched.", "eV": {"r²SCAN+rVV10": -1.86, "HSE06-D3(BJ)": -1.9, "rev-vdW-DF2": -1.53, "RPBE": -0.25}, "agreement": "The slab's 3 methods with dispersion agree on the sign, and span 0.37 eV, or 20% of r²SCAN+rVV10's value. RPBE, without dispersion, has the same sign as r²SCAN+rVV10.", "zero_point_term_to_add_eV": {"r²SCAN+rVV10": 0.1}}, {"quantity": "reaction energy", "definition": "The energy of the products apart less that of the reactants apart. It's negative where the step releases energy. The surface after was relaxed from this path's end, and may not be in its lowest form.", "eV": {"r²SCAN+rVV10": -2.39, "HSE06-D3(BJ)": -2.43, "rev-vdW-DF2": -2.26, "RPBE": -1.86}, "agreement": "The slab's 3 methods with dispersion agree on the sign, and span 0.17 eV, or 7% of r²SCAN+rVV10's value. RPBE, without dispersion, has the same sign as r²SCAN+rVV10.", "zero_point_term_to_add_eV": {"r²SCAN+rVV10": 0.05}}, {"quantity": "reaction energy to the lowest product found", "definition": "The same equation's energy, to the lowest product of a separate search over sites and conformers, which a learned potential proposed and DFT relaxed. No path to that product was calculated. This case's series take this value. Its route or site, before it relaxed: at an OH bonded to two Hf, with the proton of a neighbour, an OH bonded to two Hf. In it O103 is bonded to Al121, Hf93 and Hf98; O113 is bonded to H118, Hf97, Al121 and Hf93; Al121 is bonded to O103, O108, C122, C130 and O113.", "eV": {"r²SCAN+rVV10": -3.35, "HSE06-D3(BJ)": -3.31, "rev-vdW-DF2": -3.03, "RPBE": -2.04}, "agreement": "The slab's 3 methods with dispersion agree on the sign, and span 0.32 eV, or 10% of r²SCAN+rVV10's value. RPBE, without dispersion, has the same sign as r²SCAN+rVV10."}, {"quantity": "reaction energy before anything leaves", "definition": "The energy of the path's end less that of the reactants apart.", "eV": {"r²SCAN+rVV10": -2.67, "HSE06-D3(BJ)": -2.72, "rev-vdW-DF2": -2.48, "RPBE": -1.71}, "agreement": "The slab's 3 methods with dispersion agree on the sign, and span 0.24 eV, or 9% of r²SCAN+rVV10's value. RPBE, without dispersion, has the same sign as r²SCAN+rVV10.", "zero_point_term_to_add_eV": {"r²SCAN+rVV10": 0.09}}, {"quantity": "desorption energy of what leaves", "definition": "The energy of the products apart less that of the path's end. It includes the surface's relaxation afterwards, and no barrier to it was searched for.", "eV": {"r²SCAN+rVV10": 0.28, "HSE06-D3(BJ)": 0.29, "rev-vdW-DF2": 0.22, "RPBE": -0.15}, "agreement": "The slab's 3 methods with dispersion agree on the sign, and span 0.07 eV, or 25% of r²SCAN+rVV10's value. RPBE, without dispersion, has the opposite sign to r²SCAN+rVV10.", "zero_point_term_to_add_eV": {"r²SCAN+rVV10": -0.03}}], "rate_constants": {"about": "log₁₀ of rates in s⁻¹ over one saddle at one site, by harmonic transition-state theory. Each takes its method's energies, and r²SCAN+rVV10's quantum vibrations of the atoms that the zero-point terms cover, with those under 50 cm⁻¹ raised to that. The spread is that of the methods with dispersion. It isn't the whole error, since tunnelling, other paths, anharmonic motion and the other atoms' entropy are left out. None is given where a barrier is too low for the theory, or from a molecule that the method binds by under 3kT. They haven't been checked against measurements, and aren't rates of growth or etching.", "tables": [{"of": "From the path's start over saddle 1. The molecule can desorb instead, so this doesn't rank gases by how readily they react.", "rates": [{"celsius": 100, "log10_per_second": {"r²SCAN+rVV10": 8.2, "HSE06-D3(BJ)": 7.6, "rev-vdW-DF2": 9.4, "RPBE": 11.0}, "spread_in_decades": 1.8}, {"celsius": 200, "log10_per_second": {"r²SCAN+rVV10": 9.3, "HSE06-D3(BJ)": 8.9, "rev-vdW-DF2": 10.3, "RPBE": 11.6}, "spread_in_decades": 1.4}, {"celsius": 300, "log10_per_second": {"r²SCAN+rVV10": 10.1, "HSE06-D3(BJ)": 9.7, "rev-vdW-DF2": 10.9, "RPBE": 11.9}, "spread_in_decades": 1.2}, {"celsius": 400, "log10_per_second": {"r²SCAN+rVV10": 10.6, "HSE06-D3(BJ)": 10.3, "rev-vdW-DF2": 11.3, "RPBE": null}, "spread_in_decades": 1.0}]}, {"of": "Backwards from the path's end over saddle 1. The molecule can desorb instead, so this doesn't rank gases by how readily they react.", "rates": [{"celsius": 100, "log10_per_second": {"r²SCAN+rVV10": -4.3, "HSE06-D3(BJ)": -5.0, "rev-vdW-DF2": -5.0, "RPBE": null}, "spread_in_decades": 0.7}, {"celsius": 200, "log10_per_second": {"r²SCAN+rVV10": -0.9, "HSE06-D3(BJ)": -1.5, "rev-vdW-DF2": -1.4, "RPBE": null}, "spread_in_decades": 0.6}, {"celsius": 300, "log10_per_second": {"r²SCAN+rVV10": 1.3, "HSE06-D3(BJ)": 0.8, "rev-vdW-DF2": 0.9, "RPBE": null}, "spread_in_decades": 0.5}, {"celsius": 400, "log10_per_second": {"r²SCAN+rVV10": 2.9, "HSE06-D3(BJ)": 2.4, "rev-vdW-DF2": 2.5, "RPBE": null}, "spread_in_decades": 0.5}]}]}, "notes": ["Where two minima follow each other on the path, the saddle between them wasn't located. They can differ in conformation or in bonding.", "HSE06-D3(BJ)'s exact exchange is on VASP's coarser grid (PRECFOCK = Fast). "], "states": {"about": "All of these are r²SCAN+rVV10's, unless a key names another method. An atom's number is its place in the cell, and a bonded neighbour is any atom within about 1.3 times the sum of the covalent radii, which at a saddle can be a mere contact. Energies count from the surface before the step, with any arriving gas far away. An imaginary wavenumber is from DFT's curvature along a direction that the optimiser's model gave, so its size is roughly a lower limit. Stiff vibrations are the harmonic ones above 1300 cm⁻¹, of the atoms around the reacting bonds alone. A slab's gap and edges are those of the whole thin slab at its k-points, surface states and underside included, so they aren't the material's own. Where a molecule has no bound empty level, its LUMO is a state of its box. The dipole is the whole cell's, and is positive where its positive end is on top. Bader's charges are from VASP's smooth valence density, in basins that critic2 found, and in tests lay up to 0.23 e from those of our DFT code (about 6% of Si's, and 10% of H's). ", "in_order": [{"state": "the surface before the step", "is": "a minimum", "lengths_Å": {"O116–H119": 0.96}, "stiff_vibrations_per_cm": [3817], "bonded_neighbours_Å": {"O108": "Hf97 1.96, Hf95 2.02", "O116": "H119 0.96, Hf100 2.13, Hf95 2.19", "H119": "O116 0.96"}, "bader_charges_e": {"O108": -1.25, "O116": -1.3, "H119": 0.64}, "gap_eV": {"r²SCAN+rVV10": 4.8, "HSE06-D3(BJ)": 5.93}, "band_edges_from_the_vacuum_eV": {"r²SCAN+rVV10": {"highest_filled": -7.11, "lowest_empty": -2.31}, "HSE06-D3(BJ)": {"highest_filled": -7.85, "lowest_empty": -1.92}}, "dipole_e_Å": -0.01}, {"state": "the arriving gas", "is": "a molecule of AlC₃H₉", "lengths_Å": {"Al121–C126": 1.95}, "bonded_neighbours_Å": {"Al121": "C126 1.95, C122 1.95, C130 1.95", "C126": "H127 1.09, H128 1.10, H129 1.10, Al121 1.95"}, "bader_charges_e": {"Al121": 2.25, "C126": -0.66}, "homo_lumo_gap_eV": {"r²SCAN+rVV10": 5.73, "HSE06-D3(BJ)": 6.39}}, {"state": "the path's start", "is": "a minimum", "energy_eV": -1.86, "lengths_Å": {"H119–C126": 2.02, "Al121–O116": 3.15, "O116–H119": 0.97, "Al121–C126": 1.99, "Al121–O108": 1.83}, "bonded_neighbours_Å": {"O108": "Al121 1.83, Hf97 2.09, Hf95 2.10", "O116": "H119 0.97, Hf100 2.12, Hf95 2.13", "H119": "O116 0.97", "Al121": "O108 1.83, C122 1.98, C126 1.99, C130 2.03", "C126": "H129 1.10, H127 1.10, H128 1.10, Al121 1.99"}, "bader_charges_e": {"O108": -1.44, "O116": -1.35, "H119": 0.67, "Al121": 2.34, "C126": -0.56, "sum over the atoms from the gas": 0.09}, "gap_eV": {"r²SCAN+rVV10": 3.95, "HSE06-D3(BJ)": 4.93}, "dipole_e_Å": -0.09, "other_bonds_since_the_reactants": "Hf97–C130 formed"}, {"state": "saddle 1", "is": "a saddle", "energy_eV": -1.36, "lengths_Å": {"H119–C126": 1.33, "Al121–O116": 2.98, "O116–H119": 1.3, "Al121–C126": 2.15, "Al121–O108": 1.81}, "angles_deg": {"O116–H119–C126": 165, "Al121–C126–H119": 70, "H119–O116–Al121": 38, "C126–Al121–O116": 58}, "imaginary_wavenumber_per_cm": 981, "bonded_neighbours_Å": {"O108": "Al121 1.81, Hf97 2.06, Hf95 2.12", "O116": "Hf100 2.04, Hf95 2.06", "H119": "C126 1.33", "Al121": "O108 1.81, C122 1.96, C130 1.97, C126 2.15", "C126": "H127 1.09, H128 1.10, H129 1.10, H119 1.33, Al121 2.15"}, "bader_charges_e": {"O108": -1.44, "O116": -1.26, "H119": 0.42, "Al121": 2.35, "C126": -0.58}, "gap_eV": {"r²SCAN+rVV10": 4.22, "HSE06-D3(BJ)": 5.22}, "dipole_e_Å": 0.04}, {"state": "intermediate 1", "is": "a minimum", "energy_eV": -2.31, "lengths_Å": {"H119–C126": 1.09, "Al121–O116": 3.8, "O116–H119": 2.47, "Al121–C126": 4.08, "Al121–O108": 1.83}, "other_bonds_since_the_reactants": "O113–Al121 formed, and Hf93–O113 parted"}, {"state": "intermediate 2", "is": "a minimum", "energy_eV": -2.38, "lengths_Å": {"H119–C126": 1.09, "Al121–O116": 3.79, "O116–H119": 3.74, "Al121–C126": 5.34, "Al121–O108": 1.83}, "bonded_neighbours_Å": {"O108": "Al121 1.83, Hf97 2.06, Hf95 2.12", "O116": "Hf100 1.97, Hf95 2.00", "H119": "C126 1.09", "Al121": "O108 1.83, O113 1.88, C130 1.95, C122 1.96", "C126": "H119 1.09, H129 1.09, H127 1.09, H128 1.09"}, "bader_charges_e": {"O108": -1.42, "O116": -1.23, "H119": 0.04, "Al121": 2.36, "C126": -0.03}, "gap_eV": {"r²SCAN+rVV10": 4.04, "HSE06-D3(BJ)": 5.02}, "dipole_e_Å": -0.07, "other_bonds_since_the_reactants": "O113–Al121 formed, and Hf93–O113 parted"}, {"state": "saddle 2", "is": "a saddle", "energy_eV": -2.15, "lengths_Å": {"H119–C126": 1.09, "Al121–O116": 2.49, "O116–H119": 3.67, "Al121–C126": 5.35, "Al121–O108": 1.87}, "angles_deg": {"O116–H119–C126": 118, "Al121–C126–H119": 24, "H119–O116–Al121": 89, "C126–Al121–O116": 52}, "bonded_neighbours_Å": {"O108": "Al121 1.87, Hf97 2.05, Hf95 2.06", "O116": "Hf100 2.01, Hf95 2.05", "H119": "C126 1.09", "Al121": "O108 1.87, O113 1.95, C130 1.97, C122 1.97", "C126": "H129 1.09, H119 1.09, H127 1.09, H128 1.09"}, "bader_charges_e": {"O108": -1.4, "O116": -1.3, "H119": -0.03, "Al121": 2.37, "C126": 0.0}, "gap_eV": {"r²SCAN+rVV10": 3.27, "HSE06-D3(BJ)": 4.24}, "dipole_e_Å": -0.23, "other_bonds_since_the_reactants": "O113–Al121 formed, and Hf93–O113 parted"}, {"state": "the path's end", "is": "a minimum", "energy_eV": -2.67, "lengths_Å": {"H119–C126": 1.09, "Al121–O116": 1.83, "O116–H119": 3.73, "Al121–C126": 4.91, "Al121–O108": 2.77}, "bonded_neighbours_Å": {"O108": "Hf97 1.97, Hf95 2.06", "O116": "Al121 1.83, Hf100 2.10, Hf95 2.12", "H119": "C126 1.09", "Al121": "O116 1.83, O113 1.89, C122 1.97, C130 1.98", "C126": "H129 1.09, H119 1.09, H127 1.09, H128 1.09"}, "bader_charges_e": {"O108": -1.26, "O116": -1.44, "H119": 0.02, "Al121": 2.38, "C126": -0.01}, "gap_eV": {"r²SCAN+rVV10": 3.22, "HSE06-D3(BJ)": 4.2}, "dipole_e_Å": -0.31, "other_bonds_since_the_reactants": "O113–Al121 formed, and Hf93–O113 parted"}, {"state": "the surface after the step", "is": "a minimum", "lengths_Å": {"Al121–O116": 1.83, "Al121–O108": 2.76}, "bonded_neighbours_Å": {"O108": "Hf97 1.97, Hf95 2.05", "O116": "Al121 1.83, Hf100 2.10, Hf95 2.11", "Al121": "O116 1.83, O113 1.89, C122 1.97, C130 1.98"}, "bader_charges_e": {"O108": -1.26, "O116": -1.44, "Al121": 2.38}, "gap_eV": {"r²SCAN+rVV10": 3.17, "HSE06-D3(BJ)": 4.15}, "band_edges_from_the_vacuum_eV": {"r²SCAN+rVV10": {"highest_filled": -6.12, "lowest_empty": -2.95}, "HSE06-D3(BJ)": {"highest_filled": -6.73, "lowest_empty": -2.57}}, "dipole_e_Å": -0.38, "other_bonds_since_the_reactants": "O113–Al121 formed, and Hf93–O113 parted"}, {"state": "the leaving gas", "is": "a molecule of CH₄", "lengths_Å": {"H119–C126": 1.09}, "bonded_neighbours_Å": {"H119": "C126 1.09", "C126": "H119 1.09, H128 1.09, H127 1.09, H129 1.09"}, "bader_charges_e": {"H119": 0.0, "C126": 0.06}, "homo_lumo_gap_eV": {"r²SCAN+rVV10": 9.68, "HSE06-D3(BJ)": 10.15}}]}, "structures": {"about": "Positions in Å of the reacting groups and the atoms that hold them, with the vacuum along +z. The slab is periodic in its plane, so two bonded atoms may be printed a cell apart. The minima and saddles are r²SCAN+rVV10's.", "the path's start": "Hf95 6.72 2.79 15.47; Hf97 8.85 0.23 15.87; Hf100 8.84 5.40 15.75; O108 7.25 1.23 16.77; O113 8.03 -1.42 16.90; O116 8.07 3.74 16.82; H119 7.94 3.65 17.77; Al121 7.63 1.15 18.56; C122 6.52 -0.23 19.45; H123 6.78 -0.26 20.51; H124 6.49 -1.27 19.11; H125 5.47 0.11 19.42; C126 7.31 2.86 19.53; H127 6.40 3.40 19.23; H128 8.12 3.61 19.59; H129 7.14 2.57 20.57; C130 9.61 0.70 18.48; H131 9.73 1.10 19.51; H132 9.97 -0.33 18.56; H133 10.38 1.28 17.95", "saddle 1": "Hf95 6.76 2.83 15.47; Hf97 8.84 0.22 15.80; Hf100 8.81 5.35 15.79; O108 7.36 1.27 16.77; O113 7.98 -1.30 17.01; O116 7.98 3.79 16.82; H119 7.72 3.44 18.04; Al121 7.64 1.39 18.55; C122 6.20 0.42 19.45; H123 6.23 0.51 20.55; H124 6.23 -0.65 19.22; H125 5.20 0.78 19.16; C126 7.29 3.38 19.30; H127 6.21 3.49 19.34; H128 7.73 4.37 19.42; H129 7.61 2.85 20.21; C130 9.56 0.99 18.83; H131 9.83 1.41 19.81; H132 9.81 -0.07 18.89; H133 10.27 1.47 18.14", "saddle 2": "Hf95 6.77 2.87 15.46; Hf97 8.96 0.28 15.84; Hf100 8.77 5.37 15.87; O108 7.41 1.34 16.68; O113 8.97 0.20 17.95; O116 7.85 3.89 16.87; H119 5.54 5.31 19.34; Al121 8.09 1.90 18.33; C122 6.46 1.82 19.43; H123 6.56 2.22 20.44; H124 6.10 0.79 19.53; H125 5.64 2.38 18.95; C126 4.91 6.14 19.02; H127 3.92 5.78 18.75; H128 5.40 6.65 18.18; H129 4.81 6.85 19.84; C130 9.68 2.82 19.04; H131 9.99 2.34 19.98; H132 10.56 2.81 18.39; H133 9.47 3.87 19.28", "the path's end": "Hf95 6.77 2.74 15.49; Hf97 8.97 0.39 15.89; Hf100 8.79 5.37 15.83; O108 7.29 1.11 16.62; O113 9.56 1.33 17.75; O116 8.00 3.74 16.89; H119 5.57 5.21 19.31; Al121 8.58 2.83 18.36; C122 7.01 2.32 19.44; H123 6.91 2.93 20.35; H124 7.05 1.28 19.77; H125 6.07 2.43 18.88; C126 4.95 6.06 19.03; H127 3.95 5.73 18.77; H128 5.43 6.60 18.21; H129 4.88 6.74 19.88; C130 9.95 3.95 19.26; H131 9.92 3.82 20.34; H132 10.99 3.77 18.95; H133 9.77 5.02 19.09"}, "run_times": ["search for the step's paths with the learned potential PET-MAD and D3(BJ) (133 atoms): 5,166 s on 16 vCPUs (AMD EPYC).", "first guesses at the step's saddles with the learned potential PET-MAD and D3(BJ) (133 atoms): 628 s on 16 vCPUs (AMD EPYC).", "searches for saddles and their ends with a learned potential, and not DFT, 3 runs (133 atoms): 44 to 271 s each on one shared H100.", "turning groups about their bonds, with no energies: 3 s on 4 vCPUs (AMD EPYC).", "relaxations with a learned potential, and not DFT, 2 runs (128 to 133 atoms): 31 to 51 s each on one shared H100.", "checks of the proposed structures with the learned potential PET-MAD and D3(BJ), 2 runs (133 atoms): 74 to 341 s each on 8 vCPUs (AMD EPYC, Intel Xeon).", "r²SCAN+rVV10 relaxation in VASP, with the learned potential PET-MAD choosing the steps, 10 runs (120 to 133 atoms): 458 to 1,507 s each on 32 vCPUs (AMD EPYC, Intel Xeon).", "r²SCAN+rVV10 single point in VASP, after a rough start in RPBE, 16 runs (120 to 133 atoms): 303 to 709 s each on 32 vCPUs (AMD EPYC, Intel Xeon).", "r²SCAN+rVV10 relaxation of a molecule in VASP, with the learned potential PET-MAD choosing the steps, 3 runs (5 to 13 atoms): 78 to 1,055 s each on 8 vCPUs (AMD EPYC).", "r²SCAN+rVV10 single point of a molecule in VASP, after a rough start in RPBE, 3 runs (5 to 13 atoms): 109 to 161 s each on 8 vCPUs (AMD EPYC).", "r²SCAN+rVV10 search for saddles and their ends in VASP, with the learned potential PET-MAD choosing the steps (133 atoms): 14,924 s on 32 vCPUs (Intel Xeon).", "search for the lowest product with the learned potential PET-MAD and D3(BJ) (133 atoms): 555 s on 16 vCPUs (AMD EPYC).", "rev-vdW-DF2 single point in VASP, after a rough start in RPBE, 8 runs (120 to 133 atoms): 286 to 579 s each on 16 vCPUs (AMD EPYC).", "RPBE single point in VASP, after a rough start in RPBE, 8 runs (120 to 133 atoms): 204 to 485 s each on 16 vCPUs (AMD EPYC, Intel Xeon).", "HSE06-D3(BJ) single point in VASP, after a rough start in RPBE, 8 runs (120 to 133 atoms): 825 to 1,646 s each on 32 vCPUs (AMD EPYC, Intel Xeon).", "rev-vdW-DF2 single point of a molecule in VASP, after a rough start in RPBE, 2 runs (5 to 13 atoms): 50 to 67 s each on 8 vCPUs (AMD EPYC, Intel Xeon).", "RPBE single point of a molecule in VASP, after a rough start in RPBE, 2 runs (5 to 13 atoms): 20 to 40 s each on 8 vCPUs (AMD EPYC).", "HSE06-D3(BJ) single point of a molecule in VASP, after a rough start in RPBE, 2 runs (5 to 13 atoms): 36 to 89 s each on 8 vCPUs (AMD EPYC, Intel Xeon).", "r²SCAN+rVV10 force constants by finite differences in VASP, 7 runs (120 to 133 atoms): 2,550 to 13,416 s each on 32 vCPUs (AMD EPYC, Intel Xeon).", "r²SCAN+rVV10 force constants by finite differences in VASP, 2 runs (5 to 13 atoms): 501 to 3,906 s each on 8 vCPUs (AMD EPYC)."]}